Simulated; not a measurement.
{"conductor": "NiSi (MnP type)", "space_group": "Pnma", "boundary": "(111) twin boundary", "disorientation_deg": 83, "guest": "Al in place of Ni", "series": ["The resistance that guests add to the (111) twin boundary of NiSi (MnP type)", "The resistance that Al adds to conductors' grain boundaries"], "method": "Landauer transmission at zero bias between two semi-infinite perfect crystals, from plane-wave PAW DFT in our DFT code, in r²SCAN, PBEsol and LAK (the meta-GGA of Lebeda, Aschebrock and Kümmel), all on one structure. The junction's potential comes from a slab of 160 atoms, with about 15 Å or more of each crystal, k-points that span 38 Å or more, a Gaussian smearing of 0.1 eV and no search for lower electronic states. Each crystal's potential comes from a bulk run of its own. The plane waves fade out smoothly around 480 eV in r²SCAN, 360 eV in PBEsol and 570 eV in LAK. The conductance per area, G, is averaged over the electrons' energies at 300 K, with the atoms at rest, and is summed over 685 inequivalent k-points in r²SCAN, which the program refined. With G₁ and G₂ the perfect crystals' ballistic conductances, the specific resistance is 1/G − (1/G₁ + 1/G₂)/2, a formula that takes the arriving electrons' directions to be randomised. 1 fΩ m² is 10⁻¹⁵ Ω m². Those sizes and methods are of the cell with 2.63 guests per nm². The clean boundary has the same cutoffs, in its own repeat.", "structure_found_by": "The clean boundary is flat, ordered and at 0 K. 1,863 trials on interatomic potentials, ranked by the learned potential PET-MAD, proposed its forms, at the crystal's own composition. r²SCAN relaxed the best in a periodic bicrystal, whose boundaries are about 13 Å apart, and this is the lowest that ended soundly, or the simplest that ties with it. It was then set between two perfect crystals at r²SCAN's lattice, which were held at the offset of that bicrystal's grains, and r²SCAN relaxed the 20 Å between them again, in a slab with about 7 Å or more of each. At 0.88 guests per nm², a learned potential proposed the guest's sites, r²SCAN relaxed 7 of them, and the lowest sound one was taken. Each denser cell starts from that site in a smaller repeat, with no new search, so it needn't be the lowest form at its coverage, and whether it would form wasn't calculated. Every cell was relaxed as a bicrystal with guests at one of its two boundaries, whose grains could part and slide, and then between perfect crystals as the clean one was. The guests are an ordered array, and not a random one. The dilute guest had no moment over 0.1 μB, so no cell has spin.", "tests": "On 15 ordered grain boundaries in 11 conductors, 25 Å of each crystal in the slab changed the resistance by at most 0.5%. Relaxing a region about 10 Å thicker around each of those boundaries changed its resistance by at most 2%. As a second code, SIESTA with TBtrans repeated 200 of our smaller ordered boundaries in PBEsol, on the same structures and by the same formula. Of those, 95 had a guest, and 183 were drawn at random. It gave no result on 2 more. Our DFT code's whole resistance differed from SIESTA's by a median 1.3%, and by at most 20%. In seven null tests, in which the guest was the host's own atom in a shaken supercell, the resistance came within 1.5% of the clean boundary's, and our margin for a real change is twice that. Without the refined run, what the guests add in the main method moved by a median 0.2% of the clean boundary's resistance, and by at most 3%, in 51 cells of 19 cases. A null test at copper's coherent twin was then 3.6% off, so without that run the margin is 7% at a boundary that reflects under a tenth.", "lab_check": "We found no usable measurement of what a known amount of an impurity adds to a boundary's resistance. On elemental metals' clean boundaries this method missed its lab check, as in earlier studies, since real polycrystals resisted up to several times as much.", "the_dilute_site": {"about": "In r²SCAN, PBEsol and RPBE, on r²SCAN's structures, scaled to each method's lattice, at a fixed length and at 0 K. A negative energy favours the boundary over the guest's lowest such site in the bulk. In 20 tests, twice the area moved such an energy by about 0.04 eV on average (3 to 6% of the mean size), and by 0.2 eV at most. The lab check above isn't of these energies.", "sort": "in place of Ni", "distance_from_the_boundary's_plane_A": 0.88, "segregation_energy_eV": {"r²SCAN": -1.33, "PBEsol": -1.4, "RPBE": -1.16}}, "by_coverage": [{"guests_per_nm2": 0.88, "guests'_spacing_along_their_rows_and_between_those_A": [10.1, 11.3], "doubts": ["Some of these results are doubtful; see the notes after them."], "results": {"r²SCAN": {"specific_resistance_fOhm_m2": 1.49, "conductance_per_fOhm_m2": 0.3197, "perfect_crystal's_ballistic_conductance_per_fOhm_m2": 0.612, "percent_of_channels_reflected": 47.8, "program's_estimate_of_the_k_sum's_error_in_the_conductance_percent": 0.7}, "PBEsol": {"specific_resistance_fOhm_m2": 1.43, "conductance_per_fOhm_m2": 0.329, "perfect_crystal's_ballistic_conductance_per_fOhm_m2": 0.621, "percent_of_channels_reflected": 47.1, "program's_estimate_of_the_k_sum's_error_in_the_conductance_percent": 0.7}, "LAK": {"specific_resistance_fOhm_m2": 1.55, "conductance_per_fOhm_m2": 0.3128, "perfect_crystal's_ballistic_conductance_per_fOhm_m2": 0.607, "percent_of_channels_reflected": 48.5, "program's_estimate_of_the_k_sum's_error_in_the_conductance_percent": 0.7}}, "clean_boundary's_specific_resistance_fOhm_m2": {"r²SCAN": 1.55, "PBEsol": 1.47, "LAK": 1.63}, "added_resistance_fOhm_m2": {"r²SCAN": -0.06, "PBEsol": -0.04, "LAK": -0.08}, "added_as_percent_of_the_clean": {"r²SCAN": -4, "PBEsol": -3, "LAK": -5}, "agreement": "The change is within our margin of 3% in some of the methods.", "in_r²SCAN": {"guest's_neighbours_within_1.25_times_its_shortest_bonds_A": {"Ni": [2.45, 2.49, 2.55, 2.79], "Si": [2.5, 2.57, 2.57, 2.6, 3.02, 3.03]}, "widening_over_the_clean_boundary_A": 0.04, "grains'_slide_from_the_start_A": 0.03, "largest_change_in_a_distance_under_3.5_A_from_the_start_A": 0.04, "guest's_Bader_charge_e": "left out, as the program doubted its basins"}, "notes_on_the_results": {"doubts": ["In r²SCAN and PBEsol and LAK this cell or the clean one lacks the second, refined self-consistent run, so their difference is less sure."]}}, {"guests_per_nm2": 2.63, "guests'_spacing_along_their_rows_and_between_those_A": [6.1, 6.2], "doubts": ["Some of these results are doubtful; see the notes after them."], "results": {"r²SCAN": {"specific_resistance_fOhm_m2": 1.33, "conductance_per_fOhm_m2": 0.338, "perfect_crystal's_ballistic_conductance_per_fOhm_m2": 0.612, "percent_of_channels_reflected": 44.8, "program's_estimate_of_the_k_sum's_error_in_the_conductance_percent": 0.7}, "PBEsol": {"specific_resistance_fOhm_m2": 1.28, "conductance_per_fOhm_m2": 0.3459, "perfect_crystal's_ballistic_conductance_per_fOhm_m2": 0.621, "percent_of_channels_reflected": 44.3, "program's_estimate_of_the_k_sum's_error_in_the_conductance_percent": 0.7}, "LAK": {"specific_resistance_fOhm_m2": 1.36, "conductance_per_fOhm_m2": 0.333, "perfect_crystal's_ballistic_conductance_per_fOhm_m2": 0.607, "percent_of_channels_reflected": 45.2, "program's_estimate_of_the_k_sum's_error_in_the_conductance_percent": 0.6}}, "clean_boundary's_specific_resistance_fOhm_m2": {"r²SCAN": 1.55, "PBEsol": 1.47, "LAK": 1.63}, "added_resistance_fOhm_m2": {"r²SCAN": -0.23, "PBEsol": -0.19, "LAK": -0.27}, "added_as_percent_of_the_clean": {"r²SCAN": -15, "PBEsol": -13, "LAK": -17}, "agreement": "All 3 methods with a value have it lower the resistance, by 13% to 17%.", "in_r²SCAN": {"guest's_neighbours_within_1.25_times_its_shortest_bonds_A": {"Ni": [2.4, 2.53, 2.59, 2.75], "Si": [2.5, 2.59, 2.59, 2.79, 3.01, 3.04]}, "widening_over_the_clean_boundary_A": 0.16, "grains'_slide_from_the_start_A": 0.41, "largest_change_in_a_distance_under_3.5_A_from_the_start_A": 0.58, "guest's_Bader_charge_e": "left out, as the program doubted its basins"}, "notes_on_the_results": {"doubts": ["From its start at the searched site the grains slid by 0.4 Å, and neighbours' distances changed by up to 0.6 Å. So the boundary has changed its form, and the added resistance includes that.", "In r²SCAN and PBEsol and LAK this cell or the clean one lacks the second, refined self-consistent run, so their difference is less sure."]}}], "the_boundary": {"about": "In r²SCAN, for the clean boundary in the periodic bicrystal. A bond joins unlike atoms within 2.94 Å. An atom is disturbed if its neighbours lie, as a root mean square, over a tenth of the shortest bond from their places in either grain.", "lattice_constants_A": [5.111, 3.345, 5.569], "energy_J_m2": 0.748, "excess_volume_A3_per_A2": 0.21, "repeat's_area_A2": 38.1, "the_boundary's_plane_is": "a mirror", "disturbed_atoms_per_nm2": 36.8, "net_bonds_missing_per_nm2": 10.5, "shortest_distances_A": {"bicrystal": {"Ni–Ni": 2.59, "Ni–Si": 2.23, "Si–Si": 2.27}, "bulk": {"Ni–Ni": 2.64, "Ni–Si": 2.26, "Si–Si": 2.65}}}, "structure_at_2.63_guests_per_nm2": {"guest's_place_among_the_atoms_between_counted_from_0": 30, "repeat_in_the_plane_A": [[6.1081, 0.0, 0.0], [-1.8314, 6.2326, 0.0]], "lower_crystal": {"fills_the_heights_below_A": 2.595, "vectors_A": [[6.1081, 0.0, 0.0], [-1.8314, 6.2326, 0.0], [-1.8314, 1.2567, 2.5006]], "atoms_A": [["Ni", -0.698, -0.007, 2.461], ["Ni", 0.459, 3.718, 3.673], ["Ni", 2.597, 3.739, 5.229], ["Ni", 1.44, 0.013, 4.017], ["Si", 0.034, 3.221, 1.375], ["Si", -0.273, 1.541, 4.232], ["Si", 1.865, 0.511, 6.315], ["Si", 2.172, 2.191, 3.459]]}, "atoms_between_A": [["Ni", 4.43, 2.475, 2.727], ["Si", 2.177, 2.178, 3.462], ["Ni", 0.464, 3.709, 3.673], ["Si", 1.87, 5.474, 3.815], ["Si", 4.313, 4.475, 3.863], ["Ni", 1.448, 0.009, 4.022], ["Si", -0.271, 1.533, 4.229], ["Ni", 3.583, 1.229, 4.966], ["Ni", 2.601, 3.728, 5.221], ["Si", 0.352, 3.433, 5.959], ["Ni", -1.364, 4.963, 6.145], ["Si", 1.882, 0.488, 6.337], ["Si", 2.486, 5.706, 6.416], ["Ni", 5.721, 1.243, 6.51], ["Si", 4.013, 2.786, 6.712], ["Ni", 1.753, 2.491, 7.466], ["Ni", 0.76, 4.959, 7.74], ["Si", 4.576, 4.693, 8.426], ["Ni", 2.854, 6.169, 8.773], ["Si", 0.021, 1.682, 8.779], ["Si", 2.502, 0.746, 8.887], ["Ni", 3.88, 2.529, 8.982], ["Si", 2.12, 3.997, 9.303], ["Ni", -0.167, 3.638, 9.89], ["Ni", 0.792, 0.032, 10.2], ["Si", 2.902, 5.737, 11.115], ["Si", 4.053, 2.998, 11.381], ["Si", 0.252, 1.944, 11.397], ["Ni", 1.825, 3.633, 11.53], ["Si", -0.3, 4.82, 11.739], ["Al", 2.505, 0.988, 11.891], ["Ni", 4.732, 1.101, 12.769], ["Ni", 3.833, 4.687, 13.027], ["Si", 0.083, 5.068, 13.955], ["Ni", 1.762, 3.5, 14.137], ["Si", 0.341, 1.751, 14.167], ["Si", 3.976, 2.763, 14.228], ["Ni", 2.573, 0.99, 14.422], ["Si", 2.481, 5.719, 14.528], ["Ni", -1.408, 5.993, 15.36], ["Ni", -0.425, 3.503, 15.601], ["Si", 1.844, 3.817, 16.363], ["Ni", 3.562, 2.289, 16.557], ["Si", 2.141, 0.528, 16.702], ["Si", -0.298, 1.519, 16.735], ["Ni", 2.555, 6.0, 16.863], ["Si", 4.275, 4.463, 17.112], ["Ni", 0.427, 4.76, 17.847], ["Ni", 1.401, 2.271, 18.109], ["Si", 3.659, 2.571, 18.839], ["Ni", 5.369, 1.044, 19.039], ["Si", 2.144, 5.507, 19.182], ["Si", 1.52, 0.277, 19.256], ["Ni", 4.393, 4.744, 19.402], ["Si", -0.004, 3.217, 19.609], ["Ni", 2.252, 3.512, 20.339], ["Ni", 3.236, 1.022, 20.604], ["Si", 5.49, 1.313, 21.333], ["Ni", -0.734, 6.02, 21.55], ["Si", 3.966, 4.253, 21.698], ["Si", 1.521, 5.261, 21.755], ["Ni", 0.116, 3.491, 21.891], ["Si", 1.828, 1.963, 22.109], ["Ni", 4.086, 2.258, 22.841]], "upper_crystal": {"fills_the_heights_above_A": 22.973, "vectors_A": [[-6.1081, 0.0, 0.0], [1.8314, -6.2326, 0.0], [1.8314, -1.2567, 2.5006]], "atoms_A": [["Ni", 4.697, 6.033, 15.337], ["Ni", 3.54, 2.308, 16.549], ["Ni", 1.402, 2.287, 18.105], ["Ni", 2.559, 6.013, 16.893], ["Si", 3.965, 2.805, 14.251], ["Si", 4.272, 4.485, 17.108], ["Si", 2.134, 5.515, 19.191], ["Si", 1.827, 3.835, 16.335]]}}, "run_times": ["r²SCAN relaxation between two leads, in our DFT code (110 atoms): 18 s on one H200.", "r²SCAN relaxation of a bicrystal and its third vector, in our DFT code, 3 runs (80 to 240 atoms): 52 to 247 s each on 32 vCPUs (AMD EPYC, AMD EPYC 9755).", "r²SCAN relaxation between two leads, in our DFT code, 2 runs (110 to 330 atoms): 175 to 390 s each on 32 vCPUs (AMD EPYC, AMD EPYC 9755).", "r²SCAN transmission in our DFT code (480 atoms): 547 s on one H100.", "PBEsol transmission in our DFT code (480 atoms): 473 s on one H100.", "LAK transmission in our DFT code (480 atoms): 678 s on one H100.", "r²SCAN transmission in our DFT code, 2 runs (160 atoms): 1,285 to 1,984 s each on 32 vCPUs (AMD EPYC, AMD EPYC 9755).", "PBEsol transmission in our DFT code, 2 runs (160 atoms): 1,133 to 1,346 s each on 32 vCPUs (Intel Xeon).", "LAK transmission in our DFT code, 2 runs (160 atoms): 1,659 to 3,006 s each on 32 vCPUs (AMD EPYC, AMD EPYC 9755).", "r²SCAN relaxation of a bicrystal and its third vector, in our DFT code (80 atoms): 20 s on one H100."]}